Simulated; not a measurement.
{"formula": "Sc2MgC", "space_group": "P6_3/mmc", "property": "relaxed structure and formation energy", "method": {"name": "r²SCAN", "program": "dft", "known_error": "On alloys and other crystals with few anions or none in our tests, it missed measured formation enthalpies by 0.05 eV per atom and volumes by 1.5% on average. Its competing phases and elements may have used any of our builds. Put on one zero, their energies agreed within 0.13 meV per atom in nine of ten, but about one magnetic run in fifty ended in another state."}, "notes": ["A learned potential took the relaxation's first steps, and DFT finished it. No distortion of lower symmetry was looked for, except any that an order of spins or orbitals brings, so the crystal may be unstable against one.", "The hull is built from a list of measured and predicted phases of these elements, in the same method. Most of those were relaxed by a learned potential and then loosely by DFT, which in a few left the potential's cell as it was.", "In our tests the cohesive energies of 22 transition metals missed by 0.4 eV per atom on average, and a compound carries its elements' errors in proportion.", "The states at the Fermi level are averaged over about 0.1 eV.", "The formation energy is relative to hcp Sc (ferromagnetic in r²SCAN, unlike the real metal; the moments lower that metal by about 40 meV per Sc atom), hcp Mg and graphite."], "caution": "Some of these results are doubtful; see the notes after them.", "structure": {"cell": {"a": 3.32, "c": 16.253}, "sites": [["Sc", "4f", "1/3", "2/3", 0.5753], ["Mg", "2c", "1/3", "2/3", 0.25], ["C", "2a", 0, 0, 0]], "relaxed_in": "r²SCAN", "before_relaxation": {"source": "a calculated one, made by putting other elements into a structure from the Materials Project or the Crystallography Open Database and relaxing it with the learned potential PET-OMat", "space_group": "P6_3/mmc", "cell": {"a": 3.32, "c": 16.246}, "sites": [["Sc", "4f", "1/3", "2/3", 0.5756], ["Mg", "2c", "1/3", "2/3", 0.25], ["C", "2a", 0, 0, 0]]}}, "values": {"formation_energy_eV_per_atom": -0.443, "energy_above_hull_meV_per_atom": 8, "cohesive_energy_eV_per_atom": 4.79, "band_gap_eV": 0.0, "states_at_fermi_level_per_eV_per_atom": 0.37, "unenhanced_sommerfeld_coefficient_mJ_per_K2_per_mol_of_atoms": 0.87, "density_g_per_cm3": 2.7, "volume_Å3_per_atom": 19.39, "magnetic_order": "antiferromagnetic", "kind_of_order_is_decided_in_this_method": true, "net_moment_μB_per_formula_unit": 0.0, "dimensions_of_bonding": 3, "is_polar": false, "nearest_neighbours_Å": {"Sc–C": 2.27, "Mg–Mg": 3.32}, "neighbours": {"Sc": "3 C at 2.27 Å, 9 Sc (3 at 3.11 and 6 at 3.32 Å) and 3 Mg at 3.43 Å", "Mg": "6 Mg at 3.32 Å and 6 Sc at 3.43 Å [anticuboctahedron]", "C": "6 Sc at 2.27 Å [CSc₆ octahedron, angles 86 to 94°]"}, "lowest_mixture_of_other_formulas": [{"formula": "Sc2Mg2C", "space_group": "R-3m", "share_of_atoms": 0.625, "formation_energy_eV_per_atom": -0.358, "structure_is_from": "Alexandria"}, {"formula": "Sc2C", "space_group": "R-3m", "share_of_atoms": 0.375, "formation_energy_eV_per_atom": -0.579, "structure_is_by_analogy": true}], "energy_above_that_mixture_meV_per_atom": -3}, "notes_on_the_results": {"notes": ["Through its 3 C, Sc shares edges with 3 Sc, and corners with 9 Sc (Sc–C–Sc 94 to 180°). That count leaves out Mg.", "The crystal lies 8 meV per atom above another structure of this formula, one from Alexandria in space group R-3m. That structure has a formation energy of −0.452 eV per atom and 19.2 Å³ per atom, and is listed with 4 atoms in its primitive cell. On its own mesh of k-points, that structure's gap is zero in r²SCAN.", "Only some starts reach its moments, and DFT often gives such a metal moments that the real one lacks, so this one's may not be real."]}, "run_times": {"relaxation_and_ground_state": ["r²SCAN single point, 11 runs: from 4 s (8 atoms, 363 k-points, light settings) to 30 s (16 atoms, 162 k-points, spin-polarised, light settings) on 4 vCPUs, summing to 3.1 min.", "r²SCAN single point (8 atoms, 675 k-points): 3 s on one H100 GPU.", "r²SCAN single point (8 atoms, 363 k-points, spin-polarised, light settings): 6 s on 16 vCPUs (Intel Xeon).", "r²SCAN relaxation, 3 runs (8 atoms): from 6 s (363 k-points, 5 steps) to 23 s (363 k-points, spin-polarised, 6 steps) on 4 vCPUs, summing to 44 s.", "r²SCAN relaxation (8 atoms, 675 k-points, spin-polarised, 3 steps): 8 s on 16 vCPUs (AMD EPYC).", "r²SCAN single point with band energies (8 atoms, 675 k-points, bands at 172 k-points, spin-polarised): 11 s on 16 vCPUs (AMD EPYC).", "Together these used 22 vCPU-minutes and 3 s of an H100."]}}